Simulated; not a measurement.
{"formula": "TaV2Mo", "space_group": "P4/mmm", "property": "electric field gradients and quadrupole couplings", "method": {"name": "r²SCAN", "program": "dft", "known_error": "In our tests on 74 crystals, none a known magnet or with a U, 83 quadrupole couplings lay typically 10% from the measured ones, but small ones can be far off, and in four salts with nearly degenerate d orbitals Fe's Mössbauer splittings were mostly 1.6 to 3 times too large."}, "notes": ["The gradients are for atoms at rest. Vzz is the tensor's principal value of largest size. A coupling is the size of eQVzz/h, for the isotope's tabulated quadrupole moment Q (Stone, IAEA, INDC(NDS)-0833, 2021).", "Spin–orbit coupling is left out, which can move the gradients at and beside Ta. In our tests it moved some heavy elements' by next to nothing, and Bi's in Bi₂Se₃ by over half.", "The gradients are those of the magnetic state, whose order, uneven filling of the orbitals or slight distortion can give a site a gradient or an asymmetry that the structure's symmetry forbids. Where it makes a site's atoms differ, the largest is given. An NQR line leaves out the hyperfine field of that order, which would split it."], "caution": "Some of these results are doubtful; see the notes after them.", "structure": {"cell": {"a": 3.094, "c": 6.271}, "sites": [["Ta", "1a", 0, 0, 0], ["V", "2h", 0.5, 0.5, 0.2629], ["Mo", "1b", 0, 0, 0.5]], "relaxed_in": "r²SCAN", "starting_structure": "a calculated one from the Alexandria database"}, "values": {"sites": {"Ta": {"Vzz_1e21_V_per_m2": -0.32, "asymmetry": 0.0, "isotope": "181Ta", "quadrupole_coupling_size_MHz": 24.2, "highest_NQR_line_MHz": 5.18}, "V": {"Vzz_1e21_V_per_m2": 0.42, "asymmetry": 0.0, "Vzz_axis": "along c", "isotope": "51V", "quadrupole_coupling_size_MHz": 0.53, "highest_NQR_line_MHz": 0.114}, "Mo": {"Vzz_1e21_V_per_m2": -0.94, "asymmetry": 0.0, "isotope": "95Mo", "quadrupole_coupling_size_MHz": 0.499, "highest_NQR_line_MHz": 0.15}}}, "ground_state": {"method": "r²SCAN", "program": "dft", "energy_above_hull_meV_per_atom": 110, "magnetic_order": "antiferromagnetic", "kind_of_order_is_decided_in_this_method": false}, "notes_on_the_results": {"notes": ["By Löwdin's projections, V's d orbitals hold 3.95 electrons, and dxy + dx²−y² − (dxz + dyz)/2 − dz² is 0.00, with z along the axis of Vzz. These counts move charge from anions to cations, so they compare only between sites with like neighbours, and to about 0.03 electron. A positive imbalance makes Vzz more positive, but uneven p orbitals, which aren't counted, often outweigh it.", "At Ta and Mo, a coarser mesh of k-points may change the gradient by up to a quarter, or by 0.04 × 10²¹ V/m² where it is small.", "The remaining notes are on the crystal's structure and ground state.", "The magnetic order is undecided, since the lowest states are too close to rank with confidence. DFT often gives a metal weak moments that the real one lacks, so this one's may not be real."]}, "run_times": {"this_property": ["r²SCAN single point with electric field gradients, 2 runs (8 atoms, spin-polarised): 29 s (1,728 k-points) and 73 s (4,000 k-points) on 16 vCPUs (Intel Xeon).", "r²SCAN single point (8 atoms, 1,944 k-points, spin-polarised): 37 s on 16 vCPUs (Intel Xeon).", "Together these used 37 vCPU-minutes."]}}